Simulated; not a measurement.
{"formula": "NaZr2F8", "space_group": "C2/m", "property": "band gap", "method": {"name": "HSE06, without phonons or spin–orbit coupling", "program": "dft", "known_error": "In our tests HSE06 and r²SCAN disagreed on which magnets are half-metals, as on Co₂MnSi and Co₂FeSi, and we have no test of one spin's gap against measurement."}, "notes": ["HSE06 exaggerates a metal's splitting of the spins, and can make a half-metal of one that really has no such gap, or no moments.", "The calculation keeps the crystal's symmetry, so it could miss a gap that needs orbitals or charges to order, or atoms to pair.", "The remaining notes are on the crystal's structure and ground state.", "Without a U, r²SCAN can turn an insulating oxide or halide with moments into a metal.", "r²SCAN can give a metal moments that are too large, or that the real one lacks, and can choose the wrong order."], "caution": "The crystal's structure or ground state is in some doubt; see the notes after the results.", "values": {"band_gap_eV": 0.0, "gap_of_one_spin_eV": 8.72, "sizes_of_the_largest_moments_within_atomic_spheres_μB": {"Zr": 0.24}}, "structure": {"cell": {"a": 6.65, "b": 9.78, "c": 4.114, "beta": 103.03}, "sites": [["Na", "2a", 0, 0, 0], ["Zr", "4h", 0, 0.3171, 0.5], ["F", "4g", 0, 0.251, 0], ["F", "4i", 0.3964, 0, 0.2195], ["F", "8j", 0.1945, 0.1381, 0.5738]], "relaxed_in": "r²SCAN", "starting_structure": "a calculated one from the Alexandria database"}, "ground_state": {"method": "r²SCAN", "program": "dft", "energy_above_hull_meV_per_atom": 48, "band_gap_eV": 0.0, "magnetic_order": "ferromagnetic", "kind_of_order_is_decided_in_this_method": false}, "notes_on_the_results": {"notes": ["It is a half-metal in HSE06: the minority spin has a gap of 8.72 eV, with the Fermi level about 7.4 eV above the gap's lower edge.", "In r²SCAN it is a half-metal too.", "The remaining notes are on the crystal's structure and ground state.", "The magnetic order is undecided, since the lowest states are too close to rank with confidence.", "The ground state's Fermi level lies about 0.6 eV above a gap of about 5.8 eV, with 1 electron between them for every 11 atoms, and about 0.5 eV below a gap of about 0.3 eV, with 1 hole between them for every 11 atoms."]}, "run_times": {"this_property": ["HSE06 single point with band energies (11 atoms, 128 k-points, bands at 4 k-points, spin-polarised): 66 s on 16 vCPUs (Intel Xeon)."]}}